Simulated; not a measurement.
{"formula": "BiGa2IrO8", "space_group": "Cmmm", "property": "magnetic ordering temperature, exchange couplings and magnons", "method": {"name": "r²SCAN linear response, with a classical Monte Carlo", "program": "The DFT code and UppASD 6.0.2", "known_error": "On insulators it came within a fifth of the measured ordering temperature for 10 of 16 in our first test, but within a quarter for only 3 of 11 in a second, where it gave 0.5 to 5 times the measured one."}, "notes": ["The spins are turned slightly, with all the electrons free to relax, and the energy is mapped on E = −Σ J e·e over pairs of unit vectors, so a positive J favours parallel spins.", "The response is on a k-mesh of 125 points, with 252 empty bands and a smearing of 0.05 eV.", "Moments on 4d and 5d elements, here Ir, often shrink when they're turned far, which this model leaves out. Of the insulators on which we first tested this response against measurement, only one had such spins.", "The Curie–Weiss temperature is much rougher than an ordering temperature, and can have the wrong sign where couplings compete.", "A coupling's neighbours are the number of such pairs that an atom of its first site has, on average.", "With the same couplings, quantum spins S would have mean-field and Curie–Weiss temperatures (S + 1)/S times as large as these classical ones.", "An element's sites are numbered as they come in the structure.", "The values leave out spin–orbit coupling.", "The remaining notes are on the crystal's structure and ground state.", "The magnetic orders were compared without spin–orbit coupling, which is strong on Ir, and can change which is lowest.", "r²SCAN can choose the wrong magnetic order, or give one to a crystal that really has none."], "caution": "Some of these results are doubtful; see the notes after them.", "structure": {"cell": {"a": 6.463, "b": 6.55, "c": 6.286}, "sites": [["Bi", "2a", 0, 0, 0], ["Ga", "4l", 0, 0.5, 0.2556], ["Ir", "2d", 0, 0, 0.5], ["O", "4g", 0.3195, 0, 0], ["O", "4h", 0.2997, 0, 0.5], ["O", "8n", 0, 0.1985, 0.2683]], "relaxed_in": "r²SCAN", "starting_structure": "a calculated one from the Alexandria database"}, "values": {"neel_temperature_K": 47, "mean_field_temperature_K": 80, "curie_weiss_temperature_K": -122, "model_keeps_the_order": true, "magnon_bandwidth_meV": 28, "fastest_magnon_speed_km_per_s": 13, "mean_spins_with_what_they_induce_μB": {"Ir": 1.89}, "chief_couplings": [{"pair": "Ir–Ir", "distance_Å": 4.6, "neighbours": 4, "spins": "opposed", "J_meV": -5.54}, {"pair": "Ir–Ir", "distance_Å": 6.29, "neighbours": 2, "spins": "opposed", "J_meV": -1.8}, {"pair": "Ir–Ir", "distance_Å": 6.46, "neighbours": 2, "spins": "parallel", "J_meV": -2.98}, {"pair": "Ir–Ir", "distance_Å": 7.79, "neighbours": 8, "spins": "parallel", "J_meV": 0.12}]}, "ground_state": {"method": "r²SCAN", "program": "dft", "energy_above_hull_meV_per_atom": 35, "magnetic_order": "antiferromagnetic"}, "notes_on_the_results": {"notes": ["In this calculation it is an insulator. The moment on O2 (0.17 μB) counts as induced, and not as a spin.", "All of one atom's couplings add up to: Ir +20.8 meV. In such a sum each counts as positive where it favours this order. The model fades them out between 7 and 14 Å, and each sum is of the faded ones, though the chief couplings are given whole. In the model, parallel spins lie 26 meV per spin above this order, with the structure held.", "In the model this order is stable against every small turn, so no spiral, canting or other order lies lower.", "In one direction its order has next to no stiffness, since its layers or chains are hardly coupled or since couplings cancel, and a lone layer or chain of such spins never quite orders. So the Monte Carlo's figure is only an estimate: the temperature at which the order spreads across the finite sample that was simulated, or across one of its layers. Whether and where the real crystal orders would depend on its anisotropy and on quantum fluctuations, which are left out.", "The magnons are from linear spin-wave theory without anisotropy. The long waves' speed in the slowest direction couldn't be settled.", "In our tests this response put near neighbours' couplings up to about 4 meV too far in favour of the order that it started from. With couplings as weak as these, that can decide whether the order is stable, and raise its temperature and its magnons' energies and speeds.", "The remaining notes are on the crystal's structure and ground state.", "Without a U, the gap in r²SCAN of a compound with moments on an open d shell can be several times too narrow."]}, "run_times": {"this_property": ["r²SCAN single point (24 atoms, 72 k-points, spin-polarised, light settings): 7 s on 16 vCPUs (AMD EPYC).", "r²SCAN single point with exchange couplings (24 atoms, 5×5×5 k-mesh, spin-polarised): 4.9 min on 16 vCPUs (AMD EPYC).", "UppASD, classical Heisenberg Monte Carlo temperature scan with the model's ground state and spin waves (2 spins and 80 couplings per cell, supercells of some thousands of spins): 32 s on 16 vCPUs (AMD EPYC).", "Together these used 88 vCPU-minutes."]}}